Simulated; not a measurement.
{"formula": "LaZn2Sn2", "space_group": "I4/mmm", "property": "Mössbauer parameters", "of": {"nucleus": "119Sn"}, "method": {"name": "r²SCAN", "program": "dft", "known_error": "In our tests its isomer shifts missed 27 measured ones by 0.12 mm/s on average, and its splittings were typically a quarter off, and too large for tin(II)."}, "notes": ["The parameters are for atoms at rest. Velocities are for the γ ray of 23.87 keV. The splitting has the sign of eQVzz, for the excited level's tabulated quadrupole moment Q of −132 mb (Stone, IAEA, INDC(NDS)-0833, 2021).", "The isomer shift is against CaSnO₃ or SnO₂, from the density at the nucleus by a straight line that is fitted to the measured shifts of 27 sites. How well it ranks similar crystals hasn't been tested.", "Spin–orbit coupling is left out, which can move the gradients at and beside Sn. In our tests it moved some heavy elements' by next to nothing, and Bi's in Bi₂Se₃ by over half."], "values": {"sites": {"Sn": {"isomer_shift_mm_per_s": 1.94, "quadrupole_splitting_mm_per_s": -1.09, "Vzz_1e21_V_per_m2": 13.2, "asymmetry": 0, "Vzz_axis": "along c (towards a neighbouring Sn)"}}}, "structure": {"cell": {"a": 4.468, "c": 11.963}, "sites": [["La", "2a", 0, 0, 0], ["Zn", "4d", 0, 0.5, 0.25], ["Sn", "4e", 0, 0, 0.3783]], "relaxed_in": "r²SCAN", "starting_structure": "a calculated one from the Alexandria database"}, "ground_state": {"method": "r²SCAN", "program": "dft", "energy_above_hull_meV_per_atom": 102, "magnetic_order": "none"}, "notes_on_the_results": {"notes": ["By Löwdin's projections, Sn's valence shell holds 1.54 s and 3.47 p electrons, of which the p orbital along the axis of Vzz holds 1.02 electrons, and the two across it 1.23 each on average. These counts move charge from anions to cations, so they compare only between sites with like neighbours, and to about 0.03 electron. In our tests such counts followed large changes of a gradient, but not always those of about 10%. In a few test crystals an s electron was worth about +3.6 mm/s of shift, and a p electron −0.4."]}, "run_times": {"this_property": ["r²SCAN single point with electric field gradients (5 atoms, 3,888 k-points): 12 s on 16 vCPUs (AMD EPYC).", "r²SCAN single point with electric field gradients (5 atoms, 1,600 k-points): 17 s on 4 vCPUs (AMD EPYC).", "r²SCAN single point (5 atoms, 800 k-points): 16 s on 4 vCPUs (AMD EPYC).", "Together these used 5.4 vCPU-minutes."]}}